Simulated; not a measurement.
{"title": "H₂S(g) → SH* + H*, at the two atoms of one dimer (bare Ga and bare P) on GaP(001)-2×4 with mixed dimers", "sort": "dissociative adsorption", "process": "epitaxy on GaP from the vapour, or its doping, pretreatment or contamination", "equation": "H₂S(g) → SH* + H*", "surface": "GaP(001)-2×4 with mixed dimers: one Ga–P dimer on a whole layer of paired Ga atoms. It is clean. The site is the two atoms of one dimer (Ga and P), which are bare. In the equation, * marks a group on the surface.", "molecules": ["hydrogen sulfide"], "series": [{"series": "dissociative adsorption, as the crystal changes (reaction: H₂S(g) → SH* + H*; face: (001)-2×4 with mixed dimers; cover of the other sites: none; site: the two atoms of one dimer)", "what_changes": "the crystal", "here": "GaP, at the two atoms of one dimer (bare Ga and bare P)"}, {"series": "dissociative adsorption, as the reaction changes (crystal: GaP; face: (001)-2×4 with mixed dimers; cover of the other sites: none; at the two atoms of one dimer (bare Ga and bare P))", "what_changes": "the reaction", "here": "H₂S(g) → SH* + H*"}, {"series": "dissociative adsorption, as the face changes (reaction: H₂S(g) → SH* + H*; crystal: GaP; cover of the other sites: none)", "what_changes": "the face", "here": "(001)-2×4 with mixed dimers, at the two atoms of one dimer (bare Ga and bare P)"}], "method": {"slab": "The slab has 7 atomic layers, and was built at the bulk's r²SCAN+rVV10 lattice constants. Its lowest two layers are held, as is the underside's ending of H on three dangling bonds in four. The top's reconstruction and cover were chosen, and weren't tested against others. For this record DFT relaxed all but the 56 held atoms of the slab's 124 (Ga₅₀P₅₀H₂₄), in a periodic cell of 15.38 by 15.38 Å at 90° (2.36 nm²) that is 25 Å high. Any DFT that went into making the slab beforehand, as for its lattice constants, was done in our DFT code, another plane-wave PAW code.", "dft": "Plane-wave PAW DFT in VASP 6.6.1, with a cutoff of 500 eV, the single k-point (0.25, 0.25), Gaussian smearing of 0.02 eV and a dipole correction. Each gas is one molecule in a box, at the same cutoff. The PAW datasets are VASP's Ga_d, H_GW, P_h and S_h, whose projectors are applied in real space on slabs. Structures were converged on r²SCAN+rVV10's own forces, to 0.03 eV/Å unless a doubt says otherwise, by our optimiser, in which a learned potential only chooses the next point. Each energy is then a single point from a fresh start, with its total moment held at a whole number. Where a closed shell on a slab had orbitals that polarise easily, or a narrow gap, a start with opposed moments was tried too, and a triplet if that won, if the gap was narrow or, in r²SCAN+rVV10, if one atom had filled and empty levels close together. A molecule with a small gap was tried at other total moments. Other methods began from r²SCAN+rVV10's moments, and on a slab kept an open shell's total. The lowest state is given, and that search can miss a lower one. The values in HSE06-D3(BJ), rev-vdW-DF2 and RPBE are such single points on r²SCAN+rVV10's structures, and not those methods' own minima or saddles. RPBE has no dispersion term, so can put a state that dispersion binds, as it does a large adsorbed molecule, far too high. Short launches in RPBE start each run, seed its spins, and print the charges of r²SCAN+rVV10's orbitals, which they then hold still. Their energies and forces, of which VASP can warn, aren't used.", "search": "Paths were searched with the potential PET-MAD (PET-MAD-S 1.6, learned from r²SCAN without spin), with D3(BJ) added. From 2 choices of reacting atoms it relaxed 97 poses with the bonds half made, tried to climb from 16 of them to saddles, and drove the bonds from 10 other starts, and found 19 paths, repeats included. The choices were of these sorts: SH goes to the Ga atom and H to the P atom; SH goes to the P atom and H to the Ga atom. One of the lowest paths was then tried in DFT. Each saddle has a negative curvature in DFT, and was followed down on both sides. A lower path, or another reaction altogether, may exist. Any barrier between the gas and the path's start wasn't searched for in DFT.", "zero_point_terms": "They are harmonic, from the vibrations of 9 atoms at and around the reacting bonds, with all the others held. Each is for r²SCAN+rVV10's own states, and needn't suit a method whose value is between others. DFT's are from central differences of 0.03 Å, which soften the turning of an X–H, so that a free H₂'s or HF's reads up to about 200i cm⁻¹. "}, "known_errors": ["This sort of step missed our check against measurements. Against 3 measured activation energies of hydrides' and HCl's sticking on Si(001) and Ge(001), with zero-point terms added and the lowest of our mechanisms for each, r²SCAN+rVV10 was off by 0.33 eV on average (98% of their mean size), and too low in each. On the same structures the error was 0.26 eV (77%) in HSE06-D3(BJ), 0.21 eV (62%) in rev-vdW-DF2, 0.19 eV (57%) in RPBE. An apparent activation energy of sticking is only a rough measure of the saddle's energy from the gas. These checks, and any counts of repeated searches, are from calculations in our DFT code, another code. On our DFT code's structures for 81 cases, VASP's barriers and energies differed from that code's by a mean 0.016 eV in r²SCAN+rVV10 (1.4% of their mean size), by 0.009 eV or less in HSE06-D3(BJ) and RPBE (under 1%), and by 0.031 eV in rev-vdW-DF2 (3%). In the 38 quickest of 64 cases that were repeated whole, r²SCAN+rVV10's values differed by a median 0.013 eV (1%). But three of those searches ended with another path or site, and had values up to fourfold, or 1.5 eV, apart.", "In 94 random steps of this kind, a second search with two to four times the tries found a path more than 0.1 eV lower, or one with no barrier, in 6, where barriers averaged 1.0 eV. Six slower ones hadn't ended, and neither search can find a mechanism that wasn't among its routes.", "In our DFT code, a finer k-mesh moved barriers and reaction energies by under 0.01 eV on average (under 1%), and by 0.17 eV at most.", "Energies are electronic ones, extrapolated to no smearing, with no zero-point, thermal or entropy terms and no spin–orbit coupling. They hold for this slab and coverage, and the slab's size wasn't varied for this case."], "reacting_bonds": {"site_and_mechanism": "SH goes to the Ga atom and H to the P atom", "bonds_to_form": ["S125–Ga2", "H126–P3"], "bonds_to_break": ["S125–H126"]}, "outcome": "One saddle was found on the path.", "values": [{"quantity": "barrier", "definition": "The energy of the saddle less that of the adsorbed complex. The path itself starts 0.05 eV above the latter, and no barrier between those two was calculated.", "eV": {"r²SCAN+rVV10": 0.27, "HSE06-D3(BJ)": 0.33, "rev-vdW-DF2": 0.29, "RPBE": 0.33}, "agreement": "The slab's 3 methods with dispersion span 0.06 eV, or 22% of r²SCAN+rVV10's value.", "zero_point_term_to_add_eV": {"r²SCAN+rVV10": -0.1}}, {"quantity": "saddle's energy from the gas", "definition": "The energy of the saddle less that of the reactants apart. It's negative where the saddle lies below the gas's level.", "eV": {"r²SCAN+rVV10": -0.31, "HSE06-D3(BJ)": -0.29, "rev-vdW-DF2": -0.21, "RPBE": 0.14}, "agreement": "The slab's 3 methods with dispersion agree on the sign, and span 0.10 eV, or 32% of r²SCAN+rVV10's value. RPBE, without dispersion, has the opposite sign to r²SCAN+rVV10.", "zero_point_term_to_add_eV": {"r²SCAN+rVV10": -0.03}}, {"quantity": "reverse barrier", "definition": "The energy of the saddle less that of the path's end.", "eV": {"r²SCAN+rVV10": 0.99, "HSE06-D3(BJ)": 1.06, "rev-vdW-DF2": 0.92, "RPBE": 0.96}, "agreement": "The slab's 3 methods with dispersion span 0.14 eV, or 14% of r²SCAN+rVV10's value.", "zero_point_term_to_add_eV": {"r²SCAN+rVV10": -0.08}}, {"quantity": "adsorption energy", "definition": "The energy of the adsorbed complex less that of the reactants apart. It's negative where the gas binds, before it reacts. Only places near the reacting sites were searched.", "eV": {"r²SCAN+rVV10": -0.58, "HSE06-D3(BJ)": -0.61, "rev-vdW-DF2": -0.5, "RPBE": -0.19}, "agreement": "The slab's 3 methods with dispersion agree on the sign, and span 0.11 eV, or 19% of r²SCAN+rVV10's value. RPBE, without dispersion, has the same sign as r²SCAN+rVV10.", "zero_point_term_to_add_eV": {"r²SCAN+rVV10": 0.07}}, {"quantity": "reaction energy", "definition": "The energy of the path's end less that of the reactants apart. It's negative where the step releases energy. The product is the minimum in which this path ends, and may not be the lowest.", "eV": {"r²SCAN+rVV10": -1.3, "HSE06-D3(BJ)": -1.35, "rev-vdW-DF2": -1.13, "RPBE": -0.82}, "agreement": "The slab's 3 methods with dispersion agree on the sign, and span 0.22 eV, or 17% of r²SCAN+rVV10's value. RPBE, without dispersion, has the same sign as r²SCAN+rVV10.", "zero_point_term_to_add_eV": {"r²SCAN+rVV10": 0.05}}], "rate_constants": {"about": "log₁₀ of rates in s⁻¹ over one saddle at one site, by harmonic transition-state theory. Each takes its method's energies, and r²SCAN+rVV10's quantum vibrations of the atoms that the zero-point terms cover, with those under 50 cm⁻¹ raised to that. The spread is that of the methods with dispersion. It isn't the whole error, since tunnelling, other paths, anharmonic motion and the other atoms' entropy are left out. None is given where a barrier is too low for the theory, or from a molecule that the method binds by under 3kT. They haven't been checked against measurements, and aren't rates of growth or etching.", "tables": [{"of": "From the gas over the saddle. It's for a free site and an ideal gas at 1 Torr, and holds while adsorbed molecules mostly desorb again. None is given where they would mostly fill the site.", "rates": [{"celsius": 400, "log10_per_second": {"r²SCAN+rVV10": 4.8, "HSE06-D3(BJ)": 4.6, "rev-vdW-DF2": 4.0, "RPBE": 1.4}, "spread_in_decades": 0.8}, {"celsius": 550, "log10_per_second": {"r²SCAN+rVV10": 4.4, "HSE06-D3(BJ)": 4.3, "rev-vdW-DF2": 3.8, "RPBE": 1.7}, "spread_in_decades": 0.6}, {"celsius": 700, "log10_per_second": {"r²SCAN+rVV10": 4.2, "HSE06-D3(BJ)": 4.1, "rev-vdW-DF2": 3.7, "RPBE": 1.9}, "spread_in_decades": 0.5}]}, {"of": "From the adsorbed complex over the saddle. The molecule can desorb instead, so this doesn't rank gases by how readily they react.", "rates": [{"celsius": 400, "log10_per_second": {"r²SCAN+rVV10": 10.7, "HSE06-D3(BJ)": 10.3, "rev-vdW-DF2": 10.6, "RPBE": null}, "spread_in_decades": 0.4}, {"celsius": 550, "log10_per_second": {"r²SCAN+rVV10": 11.0, "HSE06-D3(BJ)": 10.6, "rev-vdW-DF2": 10.9, "RPBE": null}, "spread_in_decades": 0.4}, {"celsius": 700, "log10_per_second": {"r²SCAN+rVV10": 11.2, "HSE06-D3(BJ)": 10.9, "rev-vdW-DF2": 11.1, "RPBE": null}, "spread_in_decades": 0.3}]}, {"of": "Backwards from the path's end over the saddle.", "rates": [{"celsius": 400, "log10_per_second": {"r²SCAN+rVV10": 5.6, "HSE06-D3(BJ)": 5.1, "rev-vdW-DF2": 6.1, "RPBE": 5.8}, "spread_in_decades": 1.0}, {"celsius": 550, "log10_per_second": {"r²SCAN+rVV10": 6.9, "HSE06-D3(BJ)": 6.4, "rev-vdW-DF2": 7.3, "RPBE": 7.1}, "spread_in_decades": 0.9}, {"celsius": 700, "log10_per_second": {"r²SCAN+rVV10": 7.7, "HSE06-D3(BJ)": 7.4, "rev-vdW-DF2": 8.1, "RPBE": 7.9}, "spread_in_decades": 0.7}]}]}, "notes": ["HSE06-D3(BJ)'s exact exchange is on VASP's coarser grid (PRECFOCK = Fast). "], "states": {"about": "All of these are r²SCAN+rVV10's, unless a key names another method. An atom's number is its place in the cell, and a bonded neighbour is any atom within about 1.3 times the sum of the covalent radii, which at a saddle can be a mere contact. Energies count from the surface before the step, with any arriving gas far away. An imaginary wavenumber is from DFT's curvature along a direction that the optimiser's model gave, so its size is roughly a lower limit. Stiff vibrations are the harmonic ones above 1300 cm⁻¹, of the atoms around the reacting bonds alone. A slab's gap and edges are those of the whole thin slab at its k-points, surface states and underside included, so they aren't the material's own. Those points omit Γ, so they can overstate even the slab's gap, and serve only to compare states. Where a molecule has no bound empty level, its LUMO is a state of its box. The dipole is the whole cell's, and is positive where its positive end is on top. Bader's charges are from VASP's smooth valence density, in basins that critic2 found, and in tests lay up to 0.23 e from those of our DFT code (about 6% of Si's, and 10% of H's). ", "in_order": [{"state": "the surface before the step", "is": "a minimum", "bonded_neighbours_Å": {"Ga2": "P3 2.38, Ga11 2.51, Ga10 2.51", "P3": "Ga2 2.38, Ga15 2.38, Ga14 2.39"}, "bader_charges_e": {"Ga2": 0.41, "P3": -0.76}, "gap_eV": {"r²SCAN+rVV10": 1.48, "HSE06-D3(BJ)": 1.94}, "band_edges_from_the_vacuum_eV": {"r²SCAN+rVV10": {"highest_filled": -4.89, "lowest_empty": -3.41}, "HSE06-D3(BJ)": {"highest_filled": -5.05, "lowest_empty": -3.12}}, "dipole_e_Å": -0.29}, {"state": "the arriving gas", "is": "a molecule of H₂S", "lengths_Å": {"S125–H126": 1.34}, "stiff_vibrations_per_cm": [2695, 2709], "bonded_neighbours_Å": {"S125": "H126 1.34, H127 1.34", "H126": "S125 1.34"}, "bader_charges_e": {"S125": 0.09, "H126": -0.05}, "homo_lumo_gap_eV": {"r²SCAN+rVV10": 6.15, "HSE06-D3(BJ)": 6.45}}, {"state": "the adsorbed complex", "is": "a minimum off the path, the lowest that was found with the gas whole, which may lie at another site", "energy_eV": -0.58, "lengths_Å": {"S125–H126": 1.35, "S125–Ga4": 2.61, "H126–Ga4": 2.97}, "stiff_vibrations_per_cm": [2598, 2661], "bonded_neighbours_Å": {"Ga4": "P1 2.40, Ga19 2.50, Ga18 2.51, S125 2.61", "S125": "H127 1.34, H126 1.35, Ga4 2.61", "H126": "S125 1.35"}, "bader_charges_e": {"Ga4": 0.47, "S125": 0.08, "H126": 0.02, "sum over the atoms from the gas": 0.09}, "gap_eV": {"r²SCAN+rVV10": 1.48, "HSE06-D3(BJ)": 1.94}, "dipole_e_Å": 0.1, "other_bonds_since_the_reactants": "Ga4–S125 formed"}, {"state": "the path's start", "is": "a minimum", "energy_eV": -0.53, "lengths_Å": {"S125–Ga2": 2.63, "H126–P3": 3.09, "S125–H126": 1.35}}, {"state": "the saddle", "is": "a saddle", "energy_eV": -0.31, "lengths_Å": {"S125–Ga2": 2.46, "H126–P3": 1.76, "S125–H126": 1.64}, "angles_deg": {"H126–S125–Ga2": 68, "S125–H126–P3": 143}, "imaginary_wavenumber_per_cm": 753, "stiff_vibrations_per_cm": [2679], "bonded_neighbours_Å": {"Ga2": "P3 2.46, S125 2.46, Ga11 2.50, Ga10 2.51", "P3": "H126 1.76, Ga15 2.39, Ga14 2.40, Ga2 2.46", "S125": "H127 1.34, H126 1.64, Ga2 2.46", "H126": "S125 1.64, P3 1.76"}, "bader_charges_e": {"Ga2": 0.51, "P3": -0.75, "S125": -0.27, "H126": 0.16, "sum over the atoms from the gas": -0.15}, "gap_eV": {"r²SCAN+rVV10": 1.49, "HSE06-D3(BJ)": 1.95}, "dipole_e_Å": -0.27}, {"state": "the path's end", "is": "a minimum", "energy_eV": -1.3, "lengths_Å": {"S125–Ga2": 2.25, "H126–P3": 1.41, "S125–H126": 3.76}, "stiff_vibrations_per_cm": [2403, 2674], "bonded_neighbours_Å": {"Ga2": "S125 2.25, Ga11 2.51, Ga10 2.51, P3 2.54", "P3": "H126 1.41, Ga15 2.42, Ga14 2.43, Ga2 2.54", "S125": "H127 1.34, Ga2 2.25", "H126": "P3 1.41"}, "bader_charges_e": {"Ga2": 0.61, "P3": -0.11, "S125": -0.41, "H126": -0.42, "sum over the atoms from the gas": -0.9}, "gap_eV": {"r²SCAN+rVV10": 1.46, "HSE06-D3(BJ)": 1.92}, "dipole_e_Å": -0.55}]}, "structures": {"about": "Positions in Å of the reacting groups and the atoms that hold them, with the vacuum along +z. The slab is periodic in its plane, so two bonded atoms may be printed a cell apart. The minima and saddles are r²SCAN+rVV10's.", "the path's start": "Ga2 7.75 6.71 14.87; P3 7.75 9.11 15.11; Ga10 5.66 5.83 13.80; Ga11 9.84 5.84 13.79; Ga14 5.94 9.53 13.61; Ga15 9.55 9.51 13.61; S125 7.77 6.15 17.44; H126 7.80 7.46 17.73; H127 9.11 6.04 17.57", "the saddle": "Ga2 7.76 6.60 14.96; P3 7.75 9.06 14.97; Ga10 5.67 5.82 13.81; Ga11 9.84 5.84 13.80; Ga14 5.85 9.55 13.59; Ga15 9.65 9.53 13.59; S125 7.70 6.93 17.40; H126 7.72 8.35 16.58; H127 9.03 6.98 17.54", "the path's end": "Ga2 7.75 6.42 15.19; P3 7.75 8.94 14.86; Ga10 5.73 5.81 13.82; Ga11 9.77 5.84 13.81; Ga14 5.78 9.55 13.58; Ga15 9.72 9.53 13.57; S125 7.65 6.07 17.40; H126 7.77 9.60 16.11; H127 8.94 6.38 17.63"}, "run_times": ["relaxations with the learned potential PET-MAD and D3(BJ) (124 atoms): 49 s on 8 vCPUs (AMD EPYC).", "search for the step's paths with the learned potential PET-MAD and D3(BJ) (127 atoms): 2,954 s on 16 vCPUs (AMD EPYC).", "r²SCAN+rVV10 relaxation in VASP, with the learned potential PET-MAD choosing the steps, 4 runs (124 to 127 atoms): 1,097 to 2,147 s each on 32 vCPUs (AMD EPYC, Intel Xeon).", "r²SCAN+rVV10 single point in VASP, after a rough start in RPBE, 7 runs (124 to 127 atoms): 602 to 1,578 s each on 32 vCPUs (AMD EPYC, Intel Xeon).", "r²SCAN+rVV10 relaxation of a molecule in VASP, with the learned potential PET-MAD choosing the steps (3 atoms): 89 s on 8 vCPUs (Intel Xeon).", "r²SCAN+rVV10 single point of a molecule in VASP, after a rough start in RPBE (3 atoms): 83 s on 8 vCPUs (Intel Xeon).", "r²SCAN+rVV10 search for saddles and their ends in VASP, with the learned potential PET-MAD choosing the steps (127 atoms): 9,720 s on 32 vCPUs (AMD EPYC).", "rev-vdW-DF2 single point of a molecule in VASP, after a rough start in RPBE (3 atoms): 31 s on 8 vCPUs (AMD EPYC).", "RPBE single point of a molecule in VASP, after a rough start in RPBE (3 atoms): 19 s on 8 vCPUs (AMD EPYC).", "HSE06-D3(BJ) single point of a molecule in VASP, after a rough start in RPBE (3 atoms): 25 s on 8 vCPUs (AMD EPYC).", "rev-vdW-DF2 single point in VASP, after a rough start in RPBE, 4 runs (124 to 127 atoms): 618 to 691 s each on 16 vCPUs (AMD EPYC, Intel Xeon).", "RPBE single point in VASP, after a rough start in RPBE, 4 runs (124 to 127 atoms): 430 to 729 s each on 16 vCPUs (AMD EPYC, Intel Xeon).", "HSE06-D3(BJ) single point in VASP, after a rough start in RPBE, 4 runs (124 to 127 atoms): 2,899 to 3,520 s each on 32 vCPUs (AMD EPYC).", "r²SCAN+rVV10 force constants by finite differences in VASP, 4 runs (124 to 127 atoms): 12,891 to 17,404 s each on 32 vCPUs (AMD EPYC, Intel Xeon).", "r²SCAN+rVV10 force constants by finite differences in VASP (3 atoms): 328 s on 8 vCPUs (AMD EPYC)."]}